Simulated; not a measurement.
{"film": "amorphous InGaZnO₄ of low density (5.24 g/cm³)", "defect": "two H in an oxygen vacancy", "method": "Plane-wave PAW DFT in VASP 6.6.1, with the potentials In_d, Ga_d_GW, Zn, O and H, at 450 eV, in a periodic amorphous cell of about 72 metal atoms, made self-consistent at the one k-point (¼, ¼, ¼). Each run begins with a rough one in PBEsol, which in a charged cell gives a BRMIX warning, as it starts from neutral atoms. Every run is a single point at a structure that r²SCAN relaxed in our DFT code, in a cell that a learned potential had quenched. A defect's structure is a minimum from a search about one site. It needn't be the lowest there, nor its charge the stable one. The cell has one defect for about 100 O, and a uniform background cancels any charge. Its O are matched to the perfect film's by the least movement, which also names any vacant site, and a distance from the defect is from the nearest of that site and its H. r²SCAN and LAK are meta-GGAs, and HSE06 is a screened hybrid. A shift is a core electron's binding energy, as XPS sees it, less its element's mean in the perfect cell. An initial-state shift has no hole, and is that of the depth of r²SCAN's 1s level, for the metals too. A shift with the hole comes from the cost in total energy of taking an electron from one atom's O 1s, In 3d, Ga 2p or Zn 2p shell and out of the cell, while the valence electrons relax, without spin, and the atoms and the other core electrons are held. That cost less the 1s level's depth is set against its mean over eight O, or two atoms of that metal, drawn at random from the perfect cell, and the difference is added to the initial-state shift. A defect's cell is aligned with the perfect one on the levels of the half of the atoms that lie furthest from the defect. The atoms described are any hydroxyl's O, the nearest metal to any H on metal and, where electrons are trapped, the nearby metal or pair of metals whose spheres gain most s electrons in r²SCAN. Beside an H, those must also match the metals that hold the electrons in our DFT code. If that leaves no O or no metal, the most changed one is added, which is that within 4 Å whose 1s level the defect moves most, up or down. In, Ga and Zn count as bonded to O within 2.65, 2.35 and 2.5 Å, and to H within 2.45, 2.2 and 2.25, and H to O within 1.3.", "film's_making": "The film is modelled by 8 cubic, periodic and stoichiometric cells of 168 atoms, with no surface and no hydrogen of their own. A learned potential cooled each from a melt, at 10 K/ps from 1,900 to 700 K, in a swollen box that it then released, which left it less dense, with wider voids. r²SCAN relaxed the cells to zero pressure, though a cube keeps a shear stress of about 1 GPa, and aged them: it put a vacancy (neutral, and +2) or a proton at each O, or a hydride beside each metal atom, relaxed, undid that and relaxed again, and kept any form that was over 0.04 eV lower with no O–O or metal–metal bond. A wider search can still find lower ones. A sputtered or ALD film isn't made so, and its structure may differ.", "known_errors": "An initial-state shift can have the wrong sign beside a defect: in our first 450 or so defects, r²SCAN's hole added 0.4 to 1.0 eV at a hydroxyl, and took 0.3 to 1.0 eV from a metal with trapped electrons, 0.2 ± 0.1 from a hydride's metal and 0.1 ± 0.2 from an O beside a vacancy. Beside a charged defect that was alone, with no free carriers, the shifts would be roughly 0.2 eV higher for each positive charge and lower for each negative one, which can be 100% of them, and that isn't added. The few drawn atoms leave the zero of the shifts with a hole unsure by about 0.04 eV, or 8% of a shift of 0.5 eV. In five defects' cells, a cutoff of 600 eV or four k-points moved r²SCAN's shifts by at most 0.01 eV, or 2% of their mean size. Between gases, such shifts were within about 5% of those of PySCF with all electrons, though each metal had only two or three gases. No larger cell was tried, and no second code has repeated a film.", "lab_check": "Against hydroxyls' measured O 1s shifts in eight crystalline hydroxides and oxyhydroxides, r²SCAN's were 14% (0.16 eV) off on average, mostly too small, which passes our bar of 25%. LAK's and HSE06's were 12% off. In amorphous InGaZnO₄, ZnGa₂O₄ and ZnAl₂O₄, seven separations of O 1s from a metal's line, less the same in that metal's own oxide, were 92% (0.23 eV) off in r²SCAN, which misses that bar, though the sources themselves scatter by 0.1 to 0.3 eV. The shifts of metal–metal bonds in GaSe and InSe had the right sign and were 33% too small, but are too few for a test. No shift at a vacancy or a hydride was checked.", "series": "XPS shifts: pairs of H in oxygen vacancies in amorphous InGaZnO₄ of low density (5.24 g/cm³)", "cell": {"name": "cell 3, site 140", "atoms_with_no_defect": "In24 Ga24 Zn24 O96", "side_Å": 13.47, "film's_density_g/cm³": 5.24}, "charge": "+2", "hydrogen_is": "one H on metal and a hydroxyl", "metals_about_the_vacant_site_in_the_perfect_film": "Ga2Zn", "atoms_within_4_Å_of_the_defect_or_described_below,_by_their_numbers_in_this_cell,_xyz_in_Å": "the vacant site: 0.21 -0.46 0.06; H 167: 0.00 0.00 0.00; H 168: -0.58 3.63 0.62; O 132: -0.35 3.93 1.51; Ga 34: -0.81 0.22 1.35; Zn 70: 1.90 0.63 -0.31; Zn 53: -2.01 3.32 2.50; Zn 57: 1.28 2.76 1.94; O 158: 2.52 -0.61 1.11; In 12: 0.07 6.02 1.23; O 93: 1.71 2.42 0.14; Ga 46: 1.92 -2.38 0.84; O 140: -2.12 1.49 1.39; O 133: -1.48 -1.34 2.08; O 137: -3.33 3.88 1.22; O 117: 0.44 0.97 2.66; O 97: -1.75 6.22 0.15; O 159: 1.79 -2.79 -0.88; O 105: 2.31 0.01 -2.06; Zn 49: 1.59 -1.65 -2.46; Ga 43: -3.62 2.21 0.59; O 101: 2.39 5.28 0.90; O 144: 0.97 -2.95 2.29; In 3: 2.61 4.09 -0.78; O 109: 1.26 4.89 -2.19; Zn 51: 2.17 -0.03 3.06; In 5: -3.78 5.77 0.40; O 161: -1.55 2.71 4.24; O 138: 2.22 3.60 3.31; O 91: 0.71 -6.16 -0.27", "atoms": [{"line": "O 1s of atom 132", "is": "a hydroxyl's O", "neighbours_(and_how_many_O_each_metal_has)": "Zn at 2.03 Å (4 O), Zn at 2.05 Å (4 O), In at 2.15 Å (5 O); H at 0.969 Å", "from_the_defect_Å": 0.97, "in_the_perfect_film": "Zn at 1.87 Å (4 O), Zn at 1.89 Å (4 O), In at 2.00 Å (5 O)", "moved_from_there_Å": 0.14, "initial-state_shift_in_r²SCAN_eV": 1.28, "of_which_the_change_from_the_perfect_film_eV": 2.22, "shift_with_the_hole_eV": {"r²SCAN": 1.98, "LAK": 2.08, "HSE06": 1.99}}, {"line": "Ga 2p of atom 34", "is": "the nearest metal to an H on metal", "neighbours": "O at 1.83, 1.84 and 1.95 Å; H at 1.59 Å; nearest metal Ga at 3.04 Å", "from_the_defect_Å": 1.59, "in_the_perfect_film": "O at 1.82, 1.82, 1.85 and 1.95 Å; nearest metal Ga at 3.03 Å", "moved_from_there_Å": 0.08, "initial-state_shift_in_r²SCAN_eV": 0.44, "of_which_the_change_from_the_perfect_film_eV": 0.38, "shift_with_the_hole_eV": {"r²SCAN": 0.34, "LAK": 0.33, "HSE06": 0.34}}], "other_atoms_within_4_Å": {"columns": "the atom (and its neighbours), its distance from the defect in Å, its initial-state shift in r²SCAN, and the change in that from the perfect film, in eV", "rows": ["Zn 70 (3 O and 1 H, was 4 O) 2.02 0.44 0.57", "Zn 53 (4 O) 2.38 0.31 0.69", "Zn 57 (4 O) 2.45 -0.19 0.67", "O 158 (InGaZn2) 2.54 0.65 0.53", "In 12 (5 O) 2.55 0.12 0.59", "O 93 (InZn2) 2.64 -0.43 0.16", "Ga 46 (4 O) 2.68 0.54 0.52", "O 140 (Ga2Zn) 2.75 0.06 0.07", "O 133 (InGa2) 2.78 0.08 0.10", "O 137 (InGaZn) 2.82 -0.17 0.21", "O 117 (Ga2Zn2) 2.86 0.93 0.18", "O 97 (In2Zn) 2.87 -0.62 0.23", "O 159 (GaZn2) 2.96 0.21 0.46", "O 105 (InZn2) 3.02 0.16 0.19", "Zn 49 (4 O) 3.10 0.33 0.15", "Ga 43 (4 O) 3.36 0.19 0.07", "O 101 (In3Zn) 3.42 -0.19 0.30", "O 144 (InGa2) 3.43 0.60 0.12", "In 3 (5 O) 3.52 -0.09 0.08", "O 109 (In3) 3.59 -0.07 -0.01", "Zn 51 (4 O) 3.61 0.19 0.23", "In 5 (6 O) 3.85 0.01 0.11", "O 161 (Ga2Zn) 3.86 0.54 0.21", "O 138 (In2Zn) 3.89 -0.73 0.31", "O 91 (In2Zn) 4.00 -0.34 0.10"]}, "initial-state_shifts_in_r²SCAN_of_the_cell's_94_O_other_than_a_hydroxyl's": {"mean_change_from_the_perfect_film_of_the_15_within_4_Å_eV": 0.21, "greatest_eV": {"here": 1.13, "at_the_same_sites_in_the_perfect_film": 1.15}, "number_over_+0.8_eV": {"here": 6, "at_the_same_sites_in_the_perfect_film": 4}}, "rough_addition_to_the_shifts_beside_the_defect_if_it_were_alone,_with_no_background_or_free_carriers,_as_a_point_charge_in_the_film's_calculated_static_permittivity_eV": 0.51, "mean_seconds_for_one_hole_on_16_vCPUs,_with_the_last_two_starting_from_r²SCAN's_orbitals": {"the start in PBEsol": 284, "r²SCAN": 522, "LAK": 573, "HSE06": 2722}, "run_times": ["r²SCAN ground state, with core levels and field gradients, in VASP, 2 runs (168 to 169 atoms): 874 to 925 s each on 16 vCPUs (AMD EPYC, Intel Xeon).", "single points with a core hole in r²SCAN, then LAK, then HSE06, in VASP, 2 runs (169 atoms): 3,925 to 4,280 s each on 16 vCPUs (AMD EPYC).", "LAK ground state, with core levels and field gradients, in VASP (169 atoms): 837 s on 16 vCPUs (AMD EPYC).", "HSE06 ground state, with core levels and field gradients, in VASP (169 atoms): 2,755 s on 16 vCPUs (AMD EPYC)."]}